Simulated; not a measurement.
{"formula": "Nb2PdTe5", "space_group": "C2/m", "property": "band gap", "method": {"name": "HSE06, without phonons or spin–orbit coupling, but for the values that name the coupling", "program": "dft", "known_error": "In our tests HSE06 closed several narrow gaps, of up to 0.3 eV, and an optical one of 0.75 eV. A zero can also be false where the real crystal has a lower symmetry."}, "notes": ["The calculation keeps the crystal's symmetry, so it could miss a gap that needs orbitals or charges to order, or atoms to pair."], "structure": {"cell": {"a": 13.805, "b": 3.647, "c": 16.569, "beta": 100.18}, "sites": [["Pd", "2a", 0, 0, 0], ["Pd", "2c", 0, 0, 0.5], ["Nb", "4i", 0.1494, 0, 0.3767], ["Nb", "4i", 0.4246, 0, 0.8202], ["Te", "4i", 0.0773, 0, 0.868], ["Te", "4i", 0.1738, 0, 0.0937], ["Te", "4i", 0.2484, 0, 0.7081], ["Te", "4i", 0.3496, 0, 0.4882], ["Te", "4i", 0.4969, 0, 0.3229]], "relaxed_in": "r²SCAN+rVV10", "starting_structure": "a guess, made by putting other elements into another crystal's structure, and relaxing or resizing it with learned potentials"}, "values": {"band_gap_eV": 0.0, "band_gap_with_spin_orbit_eV": 0.0}, "ground_state": {"method": "r²SCAN+rVV10", "program": "dft", "energy_above_hull_meV_per_atom": 18, "band_gap_eV": 0.0, "band_gap_with_spin_orbit_eV": 0.0, "magnetic_order": "none"}, "notes_on_the_results": {"notes": ["When HSE06 is made self-consistent with spin–orbit coupling, there is still no gap."]}, "run_times": {"this_property": ["HSE06 single point with band energies (16 atoms, 40 k-points, bands at 12 k-points): 44 s on 32 vCPUs (Intel Xeon).", "HSE06 single point (16 atoms, 40 k-points): 28 s on 32 vCPUs (Intel Xeon).", "r²SCAN+SOC single point with band energies (16 atoms, 80 k-points, with a search for the band edges over many further k-points): 26 s on 16 vCPUs (AMD EPYC).", "HSE06+SOC single point with band energies (16 atoms, 40 k-points, bands at 4 k-points): 38 min on 8 vCPUs (Intel Xeon).", "r²SCAN single point (16 atoms, 40 k-points): 22 s on 4 vCPUs (Intel Xeon).", "r²SCAN single point (16 atoms, 225 k-points): 15 s on 16 vCPUs (AMD EPYC).", "r²SCAN single point with band energies (16 atoms, 144 k-points, bands at 168 k-points): 24 s on 16 vCPUs (AMD EPYC).", "Together these used 6.0 vCPU-hours."]}}